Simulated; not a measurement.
{"formula": "Ca2Pt4Al3Si", "space_group": "P-4m2", "property": "optical response and colour of a metal", "method": {"name": "r²SCAN", "program": "dft", "known_error": "In our tests on 21 metals, its reflectance near 633 nm missed the measured one by 4 percentage points in the median, but by 19 to 28 in copper, TiN and AuAl₂, and in an earlier test by 38 in VN."}, "notes": ["The spectrum is that of independent particles, without local fields or spin–orbit coupling. The free electrons' damping isn't calculated, but taken as 0.1 eV. The transitions between bands are smeared by 0.1 eV, and their lifetimes, which would smooth peaks and dips, are left out.", "A reflectance is a flat surface's at normal incidence, and the colour is that of its mirror reflection in daylight. They and ε are means over polarisations. The film is free-standing and has that mean ε, and the sunlight is AM1.5G. The sphere is far smaller than the wavelength, and a value for a range is a mean over photon energy.", "The lowest plasmon is taken as the first energy at which ε₁ rises through zero with an ε₂ under 2, or under 5 if that zero is sharp. The strongest peak of energy loss can lie far higher. Over 8 eV ε₁ often grazes zero, so the plasmon can be many eV wide, and another zero could have counted. Its energy hasn't been tested against measurement."], "values": {"unscreened_plasma_energy_of_free_electrons_eV": 3.82, "least_unscreened_plasma_energy_over_polarisations_eV": 2.75, "polarisation_of_plasmon_and_onset": "across c", "lowest_plasmon_eV": 15.22, "interband_onset_eV": null, "reflectance_percent": {"450 nm": 54, "550 nm": 63, "633 nm": 69, "650 nm": 69}, "permittivity_at_633_nm": {"ε1": -12, "ε2": 14}, "interband_ε2": {"0.5 eV": 91, "0.75 eV": 52, "1 eV": 53, "1.25 eV": 45, "1.5 eV": 30, "2 eV": 13, "3 eV": 8.6, "5 eV": 6.4}, "plasmonic_quality_−ε1/ε2_at_633_nm": 0.86, "colour_CIELAB": {"L*": 83, "a*": 2, "b*": 8, "C*": 8}, "sunlight_absorbed_by_an_opaque_piece_percent": 33, "daylight_through_a_10_nm_film_percent": 33, "width_of_hyperbolic_range_eV": 0.0, "absorption_of_a_small_sphere_in_water_um2_per_um3": {"400 to 700 nm": 24, "700 to 1350 nm": 3.7}, "mean_interband_ε2_from_800_to_2500_nm": 50}, "structure": {"cell": {"a": 4.173, "c": 10.439}, "sites": [["Ca", "2g", 0, 0.5, 0.256], ["Pt", "1a", 0, 0, 0], ["Pt", "1b", 0.5, 0.5, 0], ["Pt", "2g", 0, 0.5, 0.6285], ["Al", "1c", 0.5, 0.5, 0.5], ["Al", "2g", 0, 0.5, 0.8666], ["Si", "1d", 0, 0, 0.5]], "relaxed_in": "r²SCAN", "starting_structure": "a calculated one from the Alexandria database"}, "ground_state": {"method": "r²SCAN", "program": "dft", "energy_above_hull_meV_per_atom": 32, "magnetic_order": "none"}, "notes_on_the_results": {"notes": ["The free electrons' plasma energy is 3.82 eV (4.3 across c and 2.8 along c). The plasmon is given for light polarised across c, where the crystal conducts best. That polarisation's ε₁ first rises through zero at 4.52 eV, but with an ε₂ of 4.8 that is too damped to count as a plasmon. With such a loss a zero counts only if its width is under a fifth of its energy, and this one's width is 2.36 eV. The lowest zero that is sharp, or has little loss, is the plasmon at 15.22 eV. By axis, the lowest plasmons are: none under 8 eV (a zero at 4.52 eV is too damped) across c and 3.56 eV (a zero at 0.21 eV is too damped) along c.", "Up to 8 eV, the mean ε₂ of the transitions between bands has a local peak of 6.5 at 5.1 eV. For light polarised across c, the ε₂ of the transitions between bands is already over 1 at 0.3 eV, the lowest energy that is looked at, so no onset is given. A clear window, in which it stays under 1 just above the plasmon, is looked for only where the plasmon lies under 5 eV.", "At 633 nm, by axis, ε is −9.7 + 14i across c and −18 + 15i along c. Depending on the polarisation, it reflects 65% across c and 76% along c, a contrast of 11 points.", "The absorption of a small sphere of it in water has no strong, clear peak between 0.5 and 5 eV, but rises to 60 μm² per μm³ by 5 eV. The sphere's plasmon needs ε₁ near −3.5 and a small ε₂.", "From 3.57 eV to 4.51 eV, ε₁ is negative for one polarisation and positive for another, and that is the widest of several such stretches. But to count as hyperbolic it has to be larger in size than ε₂ in both, and no such range is 0.05 eV wide. Within that stretch it comes nearest at 3.71 eV, where ε is −2.3 + 5.8i across c and 1.5 + 3.8i along c."]}, "run_times": {"this_property": ["r²SCAN single point with independent-particle optics (10 atoms, 384 k-points, 192-point k-mesh for the optics, 140 bands, k·p interpolation between the k-points): 84 s on 4 vCPUs (AMD EPYC)."]}}